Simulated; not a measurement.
{"formula": "Nb2P4O15", "space_group": "P2_1", "property": "surface energy and band edges", "of": {"face": "(0 0 1)", "termination": "O, with O at 0.30 Å, O at 0.51 Å, O at 0.59 Å and Nb at 0.68 Å beneath it as cut"}, "method": {"name": "r²SCAN on a slab, with HSE06 for the band edges that are marked so", "program": "dft", "known_error": "In our tests on ten faces, ionisation energies were on average 0.4 eV off in HSE06 and 0.8 in r²SCAN, and up to 1.1 and 1.7 too low (MgO), and seven faces' affinities 0.3 and 0.4 eV off on average, and up to 0.9 and 1.2; the surface energy is untested."}, "notes": ["The band edges are the crystal's own, and leave out the face's states in the gap.", "The cut breaks 7.1 Nb–O (1.99 to 2.33 Å) bonds per nm², for the two new faces together.", "The slab is bare and stoichiometric. A learned potential (PET-OMat) chose its cut and starting positions, from which r²SCAN relaxed it, with its middle held. A reconstruction may have been missed.", "The remaining notes are on the crystal's structure and ground state.", "In a wide-gap oxide of Ti, V, Nb, Ta, Mo or W, the gap in r²SCAN is typically 0 to 15% below the measured edge of absorption, by our tests."], "caution": "Some of these results are doubtful; see the notes after them.", "values": {"surface_energy_J_per_m2": 1.03, "ionisation_energy_eV": 8.86, "electron_affinity_eV": 4.74, "ionisation_energy_hse06_eV": 9.69, "electron_affinity_hse06_eV": 4.35, "gap_at_face_eV": 2.83, "filled_surface_states_above_valence_top_eV": 1.06, "empty_surface_states_below_conduction_bottom_eV": 0.23, "tensile_surface_stress_averaged_over_directions_N_per_m": 0.5, "outer_atoms_move_out_from_slab_middle_A": {"O": 0.25}}, "structure": {"cell": {"a": 8.435, "b": 6.649, "c": 10.951, "beta": 105.79}, "sites": [["Nb", "2a", 0.1961, 0, 0.4017], ["Nb", "2a", 0.2158, 0.9766, 0.8975], ["P", "2a", 0.1732, 0.6731, 0.1432], ["P", "2a", 0.1901, 0.2971, 0.6577], ["P", "2a", 0.413, 0.6149, 0.6113], ["P", "2a", 0.4163, 0.3512, 0.1456], ["O", "2a", 0.0153, 0.5566, 0.094], ["O", "2a", 0.0355, 0.4152, 0.5983], ["O", "2a", 0.1606, 0.2149, 0.3159], ["O", "2a", 0.1707, 0.809, 0.7769], ["O", "2a", 0.1735, 0.809, 0.2534], ["O", "2a", 0.1993, 0.2271, 0.7909], ["O", "2a", 0.2193, 0.1273, 0.5739], ["O", "2a", 0.2218, 0.7826, 0.0376], ["O", "2a", 0.2815, 0.7108, 0.5113], ["O", "2a", 0.3089, 0.1986, 0.0661], ["O", "2a", 0.319, 0.5193, 0.1975], ["O", "2a", 0.3451, 0.4425, 0.6823], ["O", "2a", 0.4463, 0.0215, 0.4294], ["O", "2a", 0.464, 0.957, 0.9143], ["O", "2a", 0.4818, 0.7692, 0.7213]], "relaxed_in": "r²SCAN", "starting_structure": "a calculated one from the Materials Project", "slab": {"atoms": 84, "thickness_A": 21.1, "surface_cell": {"a": 6.65, "b": 8.44, "gamma": 90.0}}}, "ground_state": {"method": "r²SCAN", "program": "dft", "energy_above_hull_meV_per_atom": 15, "magnetic_order": "none"}, "notes_on_the_results": {"notes": ["The surface stress isn't converged with thickness: a thinner slab gives 0.8 N/m.", "Another cut of this face gives 1.01 J/m².", "The remaining notes are on the crystal's structure and ground state.", "The crystal's relaxation began in space group P1 with 42 atoms in the primitive cell, and ended within 0.03 Å of the higher symmetry of space group P2_1."]}, "run_times": {"this_property": ["The learned potential PET-OMat, first guess at the structure, which DFT may not use (42 atoms): 24 s on 4 vCPUs (AMD EPYC).", "The learned potential PET-OMat, screening and relaxations of candidate slabs, 3 runs (at most 128 atoms): from 3.0 min (1 face) to 21 min (14 faces) on 16 vCPUs (Intel Xeon), summing to 28 min.", "r²SCAN relaxation in a fixed cell, 6 runs (cell with vacuum): from 30 s (42 atoms, 6 k-points, 8 steps) to 4.5 min (126 atoms, 3 k-points, 26 steps) on 16 vCPUs (AMD EPYC), summing to 10 min.", "r²SCAN single point, 9 runs: from 17 s (42 atoms, 24 k-points) to 97 s (126 atoms, 8 k-points, cell with vacuum) on 16 vCPUs (AMD EPYC), summing to 5.8 min.", "r²SCAN single point, 2 runs (42 atoms, 4 k-points, cell with vacuum): 32 to 35 s each on 4 vCPUs (AMD EPYC).", "r²SCAN single point with band energies, 4 runs: from 11 s (42 atoms, 12 k-points, bands at 1 k-point) to 1.8 min (84 atoms, 12 k-points, bands at 20 k-points, cell with vacuum) on 16 vCPUs (AMD EPYC), summing to 4.1 min.", "HSE06 single point with band energies (42 atoms, 12 k-points, bands at 1 k-point): 52 s on 16 vCPUs (AMD EPYC).", "HSE06 single point, 2 runs (42 atoms, 4 k-points, cell with vacuum): 35 to 36 s each on 16 vCPUs (AMD EPYC).", "Together these used 14 vCPU-hours.", "These runs were for 4 cuts of its faces together."]}}